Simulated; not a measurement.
{"formula": "Mg4MnO5", "space_group": "C2/m", "property": "magnetocrystalline anisotropy and orbital moments", "method": {"name": "r²SCAN with spin–orbit coupling, in the projected form, by second variation", "program": "dft", "known_error": "On insulators with first-row d³ or high-spin d⁵ ions in our tests, it missed the measured anisotropy by up to 0.35 meV per magnetic atom. On eight of those in the DFT code, second variation missed by up to 0.13 meV, which was half of that crystal's measured value, and gave the wrong sign for one with a tiny anisotropy. r²SCAN has no unique form for spins that can tilt. On 60 random magnets with small cells, in the DFT code but with older PAW data and coarser k-meshes, the spin–orbit part in its multicollinear form, which we trust less, differed from the projected form's by a median of 21%, and had the other sign for 6. In the projected form, second variation came within 10% of self-consistent runs for 56 of the 58 of those that had both."}, "notes": ["The anisotropy is for 0 K, and includes the dipolar energy. We haven't tested the orbital moments against measurements.", "An element's sites are numbered as they come in the structure.", "The remaining notes are on the crystal's structure and ground state.", "In our tests on oxides of divalent Mn or Ni, the gap in r²SCAN with a U was mostly too narrow, by up to 1.8 eV.", "r²SCAN+U can choose the wrong magnetic order, or give one to a crystal that really has none."], "caution": "Some of these results are doubtful; see the notes after them.", "structure": {"cell": {"a": 10.002, "b": 3.003, "c": 7.392, "beta": 119.58}, "sites": [["Mg", "4i", 0.2003, 0, 0.7976], ["Mg", "4i", 0.401, 0, 0.5989], ["Mn", "2a", 0, 0, 0], ["O", "2c", 0, 0, 0.5], ["O", "4i", 0.2032, 0, 0.3067], ["O", "4i", 0.395, 0, 0.1066]], "relaxed_in": "r²SCAN+U (U = 1.7 eV on Mn)", "starting_structure": "a calculated one from the Alexandria database"}, "values": {"anisotropy_constant_MJ_per_m3": 0.036, "anisotropy_energy_meV_per_magnetic_atom": 0.021, "easy_axis": "[0.66 −0.02 1]", "hard_axis": "[0.01 1 0]", "direction_is_clear_of_the_known_error": false, "orbital_moments_μB": {"spins along [0.66 −0.02 1]": {"Mn": 0.002}, "spins along [1 −0.20 −0.98]": {"Mn": 0.003}}}, "ground_state": {"method": "r²SCAN+U", "program": "dft", "energy_above_hull_meV_per_atom": 16, "magnetic_order": "antiferromagnetic"}, "notes_on_the_results": {"notes": ["In the calculated order, spins are opposed in all of the Mn–Mn pairs at 3.00 Å. The real crystal's pattern can be another.", "Spin–orbit coupling is added to the collinear state by second variation. In r²SCAN the spin moments within atomic spheres are Mn ±4.17, O2 ±0.05 μB. This calculation leaves out the U, so its moments and gap differ from the ground state's. Without spin–orbit coupling, and on a rough k-mesh, the gap is about 2.8 eV.", "The easiest direction comes out as [0.66 −0.02 1]. Spins along [1 −0.20 −0.98] cost 0.0214 meV per magnetic atom more, and along [0.01 1 0], the hardest, 0.1393. The barrier between the first two is K = 0.0355 MJ/m³. K is less than semilocal functionals usually miss by in an insulator, so which direction is easier isn't settled. The order has less symmetry than the crystal, and this is for the domain whose spins are reversed by the shortest step along [110] and kept by that along [1 −1 0].", "In meV per magnetic atom, the energy along [1 −0.20 −0.98] less that along [0.66 −0.02 1] is made of +0.0140 from spin–orbit coupling in second variation and +0.0074 from the dipolar fields between the atoms (without a sample's shape). Half the change in each element's spin–orbit energy is Mg +0.0000, Mn +0.0147, O −0.0007. That splits what two elements cause together equally between them, and would add up to the first part if second order were exact.", "Orbital moments are means over a site's atoms, projected on orthogonalised (Löwdin) atomic orbitals, in second variation, and positive where parallel to the atom's spin.", "The dipolar part is summed over the spin density of the run without spin–orbit coupling. It leaves out each atom's field on itself, taking an atom to be all the points that lie nearest to it. With touching spheres as the atoms, it would be +0.0081 meV per magnetic atom, in place of +0.0074.", "In its projected form, r²SCAN sees the spin density only along the direction that is being tested, so a tilt of the spins away from that direction has no exchange field.", "The finest k-mesh has 480 points, with a smearing of 0.05 eV. The directions are compared by their free energies at that smearing. The PAW data and the cutoff, of 594 eV, are the defaults of the DFT code."]}, "run_times": {"this_property": ["r²SCAN single point (20 atoms, 60 k-points, spin-polarised): 16 s on 4 vCPUs (Intel Xeon).", "NumPy and SciPy, dipolar sum over the spin density: 8 s on 4 vCPUs (Intel Xeon).", "r²SCAN single point with force-theorem magnetic anisotropy, continued from the converged state (20 atoms, 60 k-points, 480-point k-mesh for the non-self-consistent bands, spin-polarised): 6.1 min on 4 vCPUs (Intel Xeon).", "Together these used 26 vCPU-minutes."]}}